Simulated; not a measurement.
{"formula": "Ho2OsB6", "space_group": "Pbam", "property": "Mössbauer parameters", "of": {"nucleus": "189Os"}, "method": {"name": "r²SCAN", "program": "our DFT code", "known_error": "These runs use's own PAW data, which differ from the ground state's."}, "notes": ["The parameters are for atoms at rest. Velocities are for the γ ray of 36.2 keV. The coupling is eQVzz, for the ground level's tabulated quadrupole moment Q of +860 mb (Stone, IAEA, INDC(NDS)-0833, 2021).", "The isomer shift is against a source of ¹⁸⁹Ir, from the density at the nucleus by a straight line that is fitted to the measured shifts of 5 sites. So few sites, none of them in an alloy, make the known error itself unsure, and three of them are complex ions, which we calculated in salts of our own choice. We haven't compared this nucleus's calculated couplings with measured ones. Any hyperfine field from the 4f moments of Ho is left out.", "Spin–orbit coupling is left out, which can move the gradients at and beside Os. In our tests it moved some heavy elements' by next to nothing, and Bi's in Bi₂Se₃ by over half.", "Where the asymmetry is near 1, the signs and Vzz's axis say little.", "The remaining notes are on the crystal's structure and ground state.", "Ho is calculated as trivalent, with its 4f electrons held in the core, so their moment and levels are left out. Its PAW file is pslibrary's, regenerated with an added f projector that was set by agreement with VASP.", "The ground state's values with spin–orbit coupling are our DFT code's without it, plus the changes that VASP finds in r²SCAN, since our DFT code can't add it with our PAW files that hold 4f electrons in the core."], "values": {"sites": {"Os": {"isomer_shift_mm_per_s": 0.05, "quadrupole_coupling_mm_per_s": 4.18, "Vzz_1e21_V_per_m2": 5.86, "asymmetry": 0.94, "Vzz_axis": "at 80° to its shortest bond (to B)"}}}, "structure": {"cell": {"a": 9.107, "b": 11.473, "c": 3.638}, "sites": [["Ho", "4g", 0.056, 0.1265, 0], ["Ho", "4g", 0.1783, 0.4139, 0], ["Os", "4g", 0.1373, 0.6786, 0], ["B", "4h", 0.017, 0.2869, 0.5], ["B", "4h", 0.0535, 0.5671, 0.5], ["B", "4h", 0.1103, 0.9694, 0.5], ["B", "4h", 0.1318, 0.8144, 0.5], ["B", "4h", 0.2094, 0.2331, 0.5], ["B", "4h", 0.2474, 0.5799, 0.5]], "relaxed_in": "r²SCAN", "starting_structure": "a calculated one from the Materials Project"}, "ground_state": {"method": "r²SCAN", "program": "our DFT code", "energy_above_hull_meV_per_atom": 0, "magnetic_order_without_4f_moments": "none"}, "notes_on_the_results": {"notes": ["By Löwdin's projections in our DFT code, Os's d orbitals hold 6.74 electrons, and dxy + dx²−y² − (dxz + dyz)/2 − dz² is −0.11, with z along the axis of Vzz. These counts move charge from anions to cations, so they compare only between sites with like neighbours, and to about 0.03 electron. A positive imbalance makes Vzz more positive, but uneven p orbitals, which aren't counted, often outweigh it."]}, "run_times": {"this_property": ["Our DFT code, r²SCAN single point with electric field gradients (36 atoms, 240 k-points): 2.6 min on 4 vCPUs (Intel Xeon).", "Our DFT code, r²SCAN single point with electric field gradients on a coarser k-mesh as a check (36 atoms, 144 k-points): 73 s on 4 vCPUs (Intel Xeon).", "Our DFT code, r²SCAN single point (36 atoms, 240 k-points): 33 s on 16 vCPUs (AMD EPYC).", "Together these used 24 vCPU-minutes."]}}